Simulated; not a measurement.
{"formula": "ZrNbCu2Si4", "space_group": "P4mm", "property": "optical response and colour of a metal", "method": {"name": "r²SCAN", "program": "dft", "known_error": "In our tests on 21 metals, its reflectance near 633 nm missed the measured one by 4 percentage points in the median, but by 19 to 28 in copper, TiN and AuAl₂, and in an earlier test by 38 in VN."}, "notes": ["The spectrum is that of independent particles, without local fields or spin–orbit coupling. The free electrons' damping isn't calculated, but taken as 0.1 eV. The transitions between bands are smeared by 0.1 eV, and their lifetimes, which would smooth peaks and dips, are left out.", "A reflectance is a flat surface's at normal incidence, and the colour is that of its mirror reflection in daylight. They and ε are means over polarisations. The film is free-standing and has that mean ε, and the sunlight is AM1.5G. The sphere is far smaller than the wavelength, and a value for a range is a mean over photon energy.", "r²SCAN puts the filled d bands of Cu too high, so any transitions from them begin too low, in a true metal by some tenths of an eV.", "The lowest plasmon is taken as the first energy at which ε₁ rises through zero with an ε₂ under 2, or under 5 if that zero is sharp. The strongest peak of energy loss can lie far higher. Over 8 eV ε₁ often grazes zero, so the plasmon can be many eV wide, and another zero could have counted. Its energy hasn't been tested against measurement."], "values": {"unscreened_plasma_energy_of_free_electrons_eV": 3.05, "least_unscreened_plasma_energy_over_polarisations_eV": 1.68, "polarisation_of_plasmon_and_onset": "across c", "lowest_plasmon_eV": 18.82, "interband_onset_eV": null, "reflectance_percent": {"450 nm": 50, "550 nm": 51, "633 nm": 59, "650 nm": 58}, "permittivity_at_633_nm": {"ε1": 4.3, "ε2": 31}, "interband_ε2": {"0.5 eV": 22, "0.75 eV": 29, "1 eV": 32, "1.25 eV": 26, "1.5 eV": 26, "2 eV": 29, "3 eV": 18, "5 eV": 13}, "colour_CIELAB": {"L*": 78, "a*": 4, "b*": 2, "C*": 4}, "sunlight_absorbed_by_an_opaque_piece_percent": 46, "daylight_through_a_10_nm_film_percent": 20, "width_of_hyperbolic_range_eV": 0.06, "absorption_of_a_small_sphere_in_water_um2_per_um3": {"400 to 700 nm": 11, "700 to 1350 nm": 3.5}, "mean_interband_ε2_from_800_to_2500_nm": 28}, "structure": {"cell": {"a": 3.624, "c": 8.951}, "sites": [["Zr", "1a", 0, 0, 0], ["Nb", "1b", 0.5, 0.5, 0.4623], ["Cu", "2c", 0.5, 0, 0.7258], ["Si", "1a", 0, 0, 0.5509], ["Si", "1b", 0.5, 0.5, 0.8991], ["Si", "2c", 0.5, 0, 0.2392]], "relaxed_in": "r²SCAN", "starting_structure": "a calculated one from the Open Quantum Materials Database"}, "ground_state": {"method": "r²SCAN", "program": "dft", "energy_above_hull_meV_per_atom": 19, "magnetic_order": "none"}, "notes_on_the_results": {"notes": ["The free electrons' plasma energy is 3.05 eV (3.5 across c and 1.7 along c). The plasmon is given for light polarised across c, where the crystal conducts best. That polarisation's ε₁ first rises through zero at 0.55 eV, but with an ε₂ of 25 that is too damped to count as a plasmon. The lowest zero that is sharp, or has little loss, is the plasmon at 18.82 eV.", "Up to 8 eV, the mean ε₂ of the transitions between bands has local peaks of 37 at 0.9 eV and 33 at 1.8 eV. For light polarised across c, the ε₂ of the transitions between bands is already over 1 at 0.3 eV, the lowest energy that is looked at, so no onset is given. A clear window, in which it stays under 1 just above the plasmon, is looked for only where the plasmon lies under 5 eV.", "The absorption of a small sphere of it in water has no strong, clear peak between 0.5 and 5 eV, but rises to 40 μm² per μm³ by 5 eV. The sphere's plasmon needs ε₁ near −3.5 and a small ε₂.", "From 0.32 eV to 0.38 eV the crystal is hyperbolic: ε₁ is negative for one polarisation and positive for another, and in both larger in size than ε₂. The loss matters least at 0.35 eV, where ε is −51 + 43i across c and 37 + 32i along c. Its lower end is set by the positive ε₁, and just beyond it ε is 32 + 33i along c. Its upper end is set by the negative ε₁, and just beyond it ε is −35 + 36i across c."]}, "run_times": {"this_property": ["r²SCAN single point with independent-particle optics (8 atoms, 486 k-points, 87 bands, k·p interpolation between the k-points): 54 s on 4 vCPUs (AMD EPYC)."]}}